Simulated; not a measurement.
{"formula": "LaNi5Sn", "space_group": "P6_3/mmc", "property": "Bader charges", "method": {"name": "r²SCAN, with Bader's analysis of the density", "program": "our DFT code", "known_error": "In our tests on over 100 crystals, our DFT code's and VASP's mean charges of an element differed by 0.01 e in the median, and by about 0.3 e at most, in perchlorates, where our DFT code's match a calculation with all the electrons."}, "notes": ["Sites are numbered by element in the order of the structure's list, and are given only where an element's atoms differ by 0.05 e or more.", "A Bader charge is not an oxidation state: in a salt it's usually smaller, and in an alloy it also counts how the atoms share the space.", "Our own script averages the atoms' charges, and gives any maximum of the density on a bond between two like atoms of a non-metal or metalloid to those atoms.", "Electrons between the atoms, as in an electride, count as an atom's unless the density has a maximum there.", "The values leave out spin–orbit coupling.", "The remaining notes are on the crystal's structure and ground state.", "r²SCAN can give a metal moments that are too large, or that the real one lacks, and can choose the wrong order."], "caution": "The crystal's structure or ground state is in some doubt; see the notes after the results.", "values": {"mean_charges_e": {"La": 1.39, "Ni": -0.31, "Sn": 0.14}, "charges_of_unlike_sites_e": {"Ni1": -0.27, "Ni2": -0.23, "Ni3": -0.39, "Ni4": -0.3}, "mean_basin_volumes_Å3": {"La": 18.9, "Ni": 13.0, "Sn": 19.2}}, "structure": {"cell": {"a": 4.919, "c": 19.723}, "sites": [["La", "2a", 0, 0, 0], ["La", "2c", "1/3", "2/3", 0.25], ["Ni", "2b", 0, 0, 0.25], ["Ni", "2d", "1/3", "2/3", 0.75], ["Ni", "4f", "1/3", "2/3", 0.5451], ["Ni", "12k", 0.1665, 0.333, 0.6472], ["Sn", "4f", "1/3", "2/3", 0.0875]], "relaxed_in": "r²SCAN", "starting_structure": "a calculated one from the Materials Project"}, "ground_state": {"method": "r²SCAN", "program": "our DFT code", "energy_above_hull_meV_per_atom": 23, "magnetic_order": "antiferromagnetic", "kind_of_order_is_decided_in_this_method": false}, "notes_on_the_results": {"notes": ["The remaining notes are on the crystal's structure and ground state.", "The magnetic order is undecided, since the lowest states are too close to rank with confidence."]}, "run_times": {"this_property": ["Our DFT code, r²SCAN single point with Bader charges (28 atoms, 300 k-points, spin-polarised): 2.1 min on 16 vCPUs (AMD EPYC)."]}}